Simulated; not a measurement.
{"formula": "Zr3Fe4Ge4", "space_group": "Immm", "property": "Bader charges", "method": {"name": "r²SCAN, with Bader's analysis of the density", "program": "our DFT code", "known_error": "In our tests on over 100 crystals, our DFT code's and VASP's mean charges of an element differed by 0.01 e in the median, and by about 0.3 e at most, in perchlorates, where our DFT code's match a calculation with all the electrons."}, "notes": ["Sites are numbered by element in the order of the structure's list, and are given only where an element's atoms differ by 0.05 e or more.", "A Bader charge is not an oxidation state: in a salt it's usually smaller, and in an alloy it also counts how the atoms share the space.", "Our own script averages the atoms' charges, and gives any maximum of the density on a bond between two like atoms of a non-metal or metalloid to those atoms.", "Electrons between the atoms, as in an electride, count as an atom's unless the density has a maximum there.", "The remaining notes are on the crystal's structure and ground state.", "r²SCAN puts the magnetic metals Cr, Fe and Co too low in energy beside many of their compounds, so one that has been made can seem unstable, most of all where that element is among its competing phases.", "r²SCAN can give a metal moments that are too large, or that the real one lacks, and can choose the wrong order."], "caution": "The crystal's structure or ground state is in some doubt; see the notes after the results.", "values": {"mean_charges_e": {"Zr": 1.52, "Fe": -0.09, "Ge": -1.06}, "charges_of_unlike_sites_e": {"Zr1": 1.58, "Zr2": 1.5, "Ge1": -1.23, "Ge2": -0.88}, "mean_basin_volumes_Å3": {"Zr": 14.5, "Fe": 13.2, "Ge": 19.1}}, "structure": {"cell": {"a": 3.975, "b": 6.632, "c": 13.093}, "sites": [["Zr", "2a", 0, 0, 0], ["Zr", "4j", 0.5, 0, 0.3731], ["Fe", "8l", 0, 0.3154, 0.3253], ["Ge", "4h", 0, 0.1986, 0.5], ["Ge", "4i", 0, 0, 0.2208]], "relaxed_in": "r²SCAN", "starting_structure": "a calculated one, made by putting other elements into a structure from the Materials Project or the Crystallography Open Database and relaxing it with the learned potential PET-OMat"}, "ground_state": {"method": "r²SCAN", "program": "our DFT code", "energy_above_hull_meV_per_atom": 36, "magnetic_order": "antiferromagnetic"}, "notes_on_the_results": {"notes": ["The remaining notes are on the crystal's structure and ground state.", "In its magnetic order, a distortion shifts atoms by up to 0.03 Å, which is averaged out in the structure that is given."]}, "run_times": {"this_property": ["Our DFT code, r²SCAN single point with Bader charges (22 atoms, 256 k-points, spin-polarised): 98 s on 16 vCPUs (AMD EPYC)."]}}